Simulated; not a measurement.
{"formula": "MgGeO3", "space_group": "P2_1/m", "property": "relaxed structure and formation energy", "method": {"name": "r²SCAN+rVV10", "program": "dft", "known_error": "On layered crystals in our tests, it missed measured formation enthalpies by 0.08 eV per atom and volumes by 1.9% on average. Its competing phases and elements may have used any of our builds. Put on one zero, their energies agreed within 0.13 meV per atom in nine of ten, but about one magnetic run in fifty ended in another state."}, "notes": ["The hull is built from a list of measured and predicted phases of these elements, in the same method. Most of those were relaxed by a learned potential and then loosely by DFT, which in a few left the potential's cell as it was.", "A label such as O1 counts that element's sites, in the structure's order.", "The formation energy is relative to hcp Mg, diamond Ge and O₂ molecules.", "The gap in r²SCAN+rVV10 is typically 20 to 30% too narrow, by our tests."], "structure": {"cell": {"a": 5.544, "b": 2.977, "c": 7.28, "beta": 99.1}, "sites": [["Mg", "2e", 0.1882, 0.25, 0.1385], ["Ge", "2e", 0.2827, 0.25, 0.6997], ["O", "2e", 0.0713, 0.25, 0.8556], ["O", "2e", 0.5788, 0.25, 0.8145], ["O", "2e", 0.7678, 0.25, 0.4361]], "relaxed_in": "r²SCAN+rVV10", "before_relaxation": {"source": "a calculated one from the Alexandria database", "space_group": "P2_1/m", "cell": {"a": 5.557, "b": 3.021, "c": 7.987, "beta": 93.45}, "sites": [["Mg", "2e", 0.17, 0.25, 0.127], ["Ge", "2e", 0.318, 0.25, 0.719], ["O", "2e", 0.0922, 0.25, 0.869], ["O", "2e", 0.6061, 0.25, 0.8177], ["O", "2e", 0.731, 0.25, 0.4019]]}}, "values": {"formation_energy_eV_per_atom": -2.341, "energy_above_hull_meV_per_atom": 68, "cohesive_energy_eV_per_atom": 5.23, "band_gap_eV": 3.86, "gap_is_direct": false, "least_direct_gap_eV": 4.02, "density_g_per_cm3": 4.06, "volume_Å3_per_atom": 11.87, "magnetic_order": "none", "dimensions_of_bonding": 2, "is_polar": false, "nearest_neighbours_Å": {"Ge–O": 1.72, "Mg–O": 1.97}, "neighbours": {"Mg": "5 O (2 at 1.97, 1 at 2.06 and 2 at 2.08 Å) [MgO₅ square pyramid]", "Ge": "4 O (1 at 1.72, 1 at 1.76 and 2 at 1.78 Å) [GeO₄ tetrahedron]", "O1": "1 Ge at 1.76 Å and 3 Mg (1 at 2.06 and 2 at 2.08 Å)", "O2": "1 Ge at 1.72 Å and 2 Mg at 1.97 Å", "O3": "2 Ge at 1.78 Å (113° apart)"}, "shortest_distances_of_other_pairs_Å": {"Mg–Mg": 2.98, "Ge–Ge": 2.98, "Mg–Ge": 3.32}, "lowest_mixture_of_other_formulas": [{"formula": "Mg2GeO4", "space_group": "Fd-3m", "share_of_atoms": 0.7, "formation_energy_eV_per_atom": -2.626, "structure_is_from": "the Materials Project"}, {"formula": "GeO2", "space_group": "P4_2/mnm", "share_of_atoms": 0.3, "formation_energy_eV_per_atom": -1.903, "structure_is_from": "the Materials Project"}], "energy_above_that_mixture_meV_per_atom": 68}, "measured": ["Measured on MgGeO3 (ilmenite, R-3): density 4.97 g/cm³.", "Measured on MgGeO3 (phase not stated): formation enthalpy -1208.3 kJ/mol (298 K).", "Measured on MgGeO3 (Pbca): optical gap 5.68 eV (polycrystal, 295 K, diffuse reflectance).", "Measured on MgGeO3 (C2/c): volume 10.88 Å³/atom (293 K, diffraction)."], "notes_on_the_results": {"notes": ["DFT reaches this structure both by itself and after a learned potential has taken the relaxation's first steps. No distortion of lower symmetry was looked for, except any that an order of spins or orbitals brings, so the crystal may be unstable against one.", "Through its 5 O, Mg shares edges with 4 Mg, and corners with 5 Ge. Through its 4 O, Ge shares corners with 5 Mg and 2 Ge (Ge–O–Ge 113°).", "The strongest bonds, judged by their lengths, form layers, and the shortest contact between those is O–O at 2.99 Å.", "Another structure of this formula, a measured one (COD 9003753) in space group R-3, lies 68 meV per atom below the crystal. That structure has a formation energy of −2.409 eV per atom and 9.6 Å³ per atom, and is listed with 10 atoms in its primitive cell. On its own mesh of k-points, that structure's gap is 4.9 eV in r²SCAN+rVV10.", "No moments survive from a start with parallel spins.", "The band gap is indirect, from a point near k = (0, 0.38, 0.5) to Γ. The least direct gap lies at Γ. Here k is in the reciprocal axes of the conventional cell."]}, "run_times": {"relaxation_and_ground_state": ["The learned potential PET-MAD, first guess at the structure, which DFT may not use (10 atoms): 12 s on 4 vCPUs (Intel Xeon).", "r²SCAN+rVV10 single point, 2 runs (10 atoms, 72 k-points, spin-polarised): 10 to 11 s each on 4 vCPUs (AMD EPYC).", "r²SCAN+rVV10 relaxation, 3 runs (10 atoms): from 10 s (60 k-points, 6 steps) to 14 s (72 k-points, 9 steps) on 4 vCPUs (AMD EPYC), summing to 37 s.", "r²SCAN+rVV10 relaxation (10 atoms, 320 k-points, 2 steps): 9 s on 16 vCPUs (AMD EPYC).", "r²SCAN+rVV10 single point with band energies (10 atoms, 84 k-points, bands at 153 k-points): 10 s on 16 vCPUs (AMD EPYC).", "r²SCAN+rVV10 single point with band energies (10 atoms, 84 k-points, bands at 13 k-points): 8 s on 4 vCPUs (AMD EPYC).", "Together these used 10 vCPU-minutes."]}}